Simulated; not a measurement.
{"formula": "NaTlCuCl6", "space_group": "C2", "property": "orbital make-up of the electronic states", "method": {"name": "r²SCAN+U+rVV10 (U = 3 eV on Cu), with Löwdin's projections of the states", "program": "our DFT code", "known_error": "In our tests on eleven compounds of Cr to Ni, VASP's U, which acts on other orbitals than our DFT code's, gave the d states 1 to 9 points more of the valence edge, in one made the lowest empty state another band's, and moved the d states' centre up by up to 0.4 eV and the anion's p down by up to 0.6 in the five where those were compared, while another choice of orbitals often changes a share by 10 to 60% of itself."}, "notes": ["Our DFT code projects the states on free atoms' orbitals, made orthogonal by Löwdin's method, and our own script averages over energy, so counts and shares are approximate.", "A shell's centre is the mean energy of the middle 80% of its filled states, over all its element's atoms, and its marks are the means around their 10% and 90% points. Its count includes its share of the bonds, so a formally empty shell has one too.", "Energies are from the valence-band top, and states are counted down to −12 eV, or −17 for Tl 6s, Tl 6p and Cl 3p. A shell may have gaps between its marks, so its centre is a mean and needn't be a level. Weight in a distant band can pull a mark far out, and the centre too.", "The U lowers the filled states of the shell that it acts on and raises the empty ones, so these figures depend on its size.", "The shares of the highest filled and the lowest empty state are means over any states that are degenerate with them. Those within 0.3 eV can differ, since a flatter band nearby can outweigh that state.", "The rest of the states lies in shells that aren't named, such as most elements' outer s, or in no orbital, as between the atoms. Most metals' empty p shells aren't projected on, so their neighbours' counts and shares take in part of that weight.", "These states are calculated without spin–orbit coupling, which would split Tl 6p.", "The remaining notes are on the crystal's structure and ground state.", "In our tests on five chlorides and bromides, the gap in r²SCAN with a U was up to 1.5 eV too narrow.", "r²SCAN+U+rVV10 can choose the wrong magnetic order, or give one to a crystal that really has none.", "Where Cu is beyond divalent, the gap and the moments can be false: r²SCAN with a U gave both to LaCuO₃, whose films are paramagnetic metals (Wang et al., arXiv:2504.07369, 2025).", "With a U, an order of the d orbitals can distort a crystal far more than it really does."], "caution": "The crystal's structure or ground state is in some doubt; see the notes after the results.", "values": {"filled_shells": {"Tl 6s": {"electrons_per_atom": 1.0, "centre_eV": -5.93, "lower_mark_eV": -12.7, "upper_mark_eV": -4.4}, "Tl 6p": {"electrons_per_atom": 1.3, "centre_eV": null, "lower_mark_eV": null, "upper_mark_eV": -1.6}, "Cu 3d": {"electrons_per_atom": 9.3, "centre_eV": -3.2, "lower_mark_eV": -4.6, "upper_mark_eV": -1.3}, "Cl 3p": {"electrons_per_atom": 5.5, "centre_eV": -1.54, "lower_mark_eV": -3.7, "upper_mark_eV": -0.3}}, "shares_within_0.3_eV_of_the_valence_band_top_percent": {"Cl 3p": 89, "Cu 3d": 10, "the rest": 1}, "shares_within_0.3_eV_of_the_conduction_band_bottom_percent": {"Cu 3d": 56, "Cl 3p": 41, "the rest": 3}, "shares_of_the_highest_filled_state_percent": {"Cl 3p": 84, "Cu 3d": 15, "the rest": 1}, "shares_of_the_lowest_empty_state_percent": {"Cu 3d": 57, "Cl 3p": 39, "Tl 6p": 1, "the rest": 3}}, "structure": {"cell": {"a": 6.716, "b": 10.689, "c": 6.081, "beta": 93.78}, "sites": [["Na", "2a", 0, 0, 0], ["Tl", "2b", 0, 0.6706, 0.5], ["Cu", "2b", 0, 0.3245, 0.5], ["Cl", "4c", 0.1363, 0.4793, 0.7334], ["Cl", "4c", 0.1641, 0.1742, 0.7172], ["Cl", "4c", 0.1833, 0.8196, 0.759]], "relaxed_in": "r²SCAN+U+rVV10 (U = 3 eV on Cu)", "starting_structure": "a calculated one from the Alexandria database"}, "ground_state": {"method": "r²SCAN+U+rVV10", "program": "our DFT code", "energy_above_hull_meV_per_atom": 16, "magnetic_order": "antiferromagnetic"}, "notes_on_the_results": {"notes": ["Part of Tl 6p lies far down, among the s bands, which pull its lower mark down to −14.2 eV, and can pull its centre too, which comes out at −6.98 eV, so neither is given as a value.", "The remaining notes are on the crystal's structure and ground state.", "The crystal's relaxation began in space group P312 with 9 atoms in the primitive cell, and didn't keep that symmetry.", "The electrons with a U may settle in several states, and this is the lowest that a search found in this cell."]}, "run_times": {"this_property": ["Our DFT code, r²SCAN+U+rVV10 single point with density of states (18 atoms, 48 k-points, 486-point k-mesh for the density of states, spin-polarised): 3.1 min on 16 vCPUs (Intel Xeon)."]}}